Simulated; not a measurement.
{"formula": "Sc6As3P2Se", "space_group": "C2/m", "property": "Bader charges", "method": {"name": "r²SCAN, with Bader's analysis of the density", "program": "our DFT code", "known_error": "In our tests on over 100 crystals, our DFT code's and VASP's mean charges of an element differed by 0.01 e in the median, and by about 0.3 e at most, in perchlorates, where our DFT code's match a calculation with all the electrons."}, "notes": ["A Bader charge is not an oxidation state: in a salt it's usually smaller, and in an alloy it also counts how the atoms share the space.", "Our own script averages the atoms' charges, and gives any maximum of the density on a bond between two like atoms of a non-metal or metalloid to those atoms.", "Electrons between the atoms, as in an electride, count as an atom's unless the density has a maximum there."], "values": {"mean_charges_e": {"Sc": 1.69, "As": -1.7, "P": -1.81, "Se": -1.4}, "mean_basin_volumes_Å3": {"Sc": 10.9, "As": 29.4, "P": 28.3, "Se": 28.6}}, "structure": {"cell": {"a": 16.694, "b": 3.83, "c": 7.671, "beta": 103.24}, "sites": [["Sc", "4i", 0.1691, 0, 0.0791], ["Sc", "4i", 0.1704, 0, 0.5914], ["Sc", "4i", 0.4972, 0, 0.2404], ["As", "2a", 0, 0, 0], ["As", "4i", 0.3354, 0, 0.6666], ["P", "4i", 0.3334, 0, 0.1672], ["Se", "2c", 0, 0, 0.5]], "relaxed_in": "r²SCAN", "starting_structure": "a calculated one from the Alexandria database"}, "ground_state": {"method": "r²SCAN", "program": "our DFT code", "energy_above_hull_meV_per_atom": 8, "magnetic_order": "none"}, "run_times": {"this_property": ["Our DFT code, r²SCAN single point with Bader charges (12 atoms, 450 k-points): 20 s on 16 vCPUs (AMD EPYC)."]}}